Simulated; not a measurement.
{"series": "Adsorption of the hydrides of Si, P, S and Cl on bare bixbyite In₂O₃(111), beyond DFT", "what_changes": "the element", "about": "These values are gathered from the members' own records, and the series may have further members that aren't given here. A pair of members is compared in the methods that have both. The methods disagree on it if two put it in opposite orders, each by more than any stated margin, and it's otherwise too close to tell if one is within that margin. Signs are counted likewise. A percentage is null where the mean size is within the margin. Agreement between methods doesn't show that they're right.", "quantities": [{"quantity": "adsorption energy, in eV", "methods_and_checks": ["Plane-wave PAW DFT, with one adsorbate in a periodic slab's cell. A learned potential proposed the poses, r²SCAN+rVV10 relaxed the best, and the other functionals took its lowest structure, which they relaxed again on metals and left as it was elsewhere, so another form may be lower in them. Each value is for the lowest structure found in which the adsorbate stays whole, counted from the clean slab and the free adsorbate, and is negative for binding. A member that reacted in every start, or in effect in its lowest structure, is missing. Reactions weren't searched for and no barrier was calculated, so a member with no remark on a lower product may be only metastable too. Members can also differ in their cell, as each one's coverage shows, and unlike surfaces in their slab's thickness and in how fully they're ended. The methods beyond DFT are single points on r²SCAN+rVV10's structures. The RPA takes the whole slab and PBEsol's orbitals, and rSE adds renormalised single excitations. A CCSD(T)-corrected value is RPA+rSE's on the slab, or failing that r²SCAN+rVV10's, plus CCSD(T)'s difference from it on a capped cluster."], "members": [{"member": "H2S", "note": "0.6 per nm²; S bonded to the surface's In at 2.82 Å, hydrogen-bonded; the search also met a lower product of a reaction, at -2.35 eV in r²SCAN+rVV10; in r²SCAN+rVV10 its class is unchecked against measurements; in RPA+rSE its class passed our check against measurements", "RPA+rSE": -0.62, "RPA": -0.51, "r²SCAN+rVV10": -0.71, "rev-vdW-DF2": -0.6, "RPBE-D3": -0.55, "HSE06-D3": -0.72, "ωB97M-V": -0.64}, {"member": "HCl", "note": "0.6 per nm²; no bond to the surface; the search also met a lower product of a reaction, at -2.81 eV in r²SCAN+rVV10; in r²SCAN+rVV10 its class is unchecked against measurements; in RPA+rSE its class is unchecked against measurements", "RPA+rSE": -0.36, "RPA": -0.26, "r²SCAN+rVV10": -0.4, "rev-vdW-DF2": -0.31, "RPBE-D3": -0.29, "HSE06-D3": -0.37, "ωB97M-V": -0.4}], "agreement": {"margin": 0.05, "all methods": {"on_each_member's_sign": {"agree": 2, "disagree": 0}, "on_each_pair's_order": {"agree": 1, "disagree": 0}}, "RPA against RPA+rSE": {"on_each_member's_sign": {"agree": 2, "disagree": 0}, "on_each_pair's_order": {"agree": 1, "disagree": 0}, "mean_difference": 0.105, "mean_absolute_difference_as_percent_of_the_mean_size": 21.4, "mean_absolute_difference_in_changes_between_members_as_percent_of_their_mean_size": 3.8}, "r²SCAN+rVV10 against RPA+rSE": {"on_each_member's_sign": {"agree": 2, "disagree": 0}, "on_each_pair's_order": {"agree": 1, "disagree": 0}, "mean_difference": -0.065, "mean_absolute_difference_as_percent_of_the_mean_size": 13.3, "mean_absolute_difference_in_changes_between_members_as_percent_of_their_mean_size": 19.2}, "rev-vdW-DF2 against RPA+rSE": {"on_each_member's_sign": {"agree": 2, "disagree": 0}, "on_each_pair's_order": {"agree": 1, "disagree": 0}, "mean_difference": 0.035, "mean_absolute_difference_as_percent_of_the_mean_size": 7.1, "mean_absolute_difference_in_changes_between_members_as_percent_of_their_mean_size": 11.5}, "RPBE-D3 against RPA+rSE": {"on_each_member's_sign": {"agree": 2, "disagree": 0}, "on_each_pair's_order": {"agree": 1, "disagree": 0}, "mean_difference": 0.07, "mean_absolute_difference_as_percent_of_the_mean_size": 14.3, "mean_absolute_difference_in_changes_between_members_as_percent_of_their_mean_size": 0.0}, "HSE06-D3 against RPA+rSE": {"on_each_member's_sign": {"agree": 2, "disagree": 0}, "on_each_pair's_order": {"agree": 1, "disagree": 0}, "mean_difference": -0.055, "mean_absolute_difference_as_percent_of_the_mean_size": 11.2, "mean_absolute_difference_in_changes_between_members_as_percent_of_their_mean_size": 34.6}, "ωB97M-V against RPA+rSE": {"on_each_member's_sign": {"agree": 2, "disagree": 0}, "on_each_pair's_order": {"agree": 1, "disagree": 0}, "mean_difference": -0.03, "mean_absolute_difference_as_percent_of_the_mean_size": 6.1, "mean_absolute_difference_in_changes_between_members_as_percent_of_their_mean_size": 7.7}}}]}